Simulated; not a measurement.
{"material": "amorphous SiO₂/largely crystalline HfO₂ with an oxide layer of 75% V and 25% Y", "family": "dipole layers between amorphous silica and largely crystalline hafnia", "design": {"dopant": "V", "codopant": "Y", "share": 25}, "added_cations_1e14_per_cm2": {"V": 5.44, "Y": 1.81}, "method": "Learned potentials made this structure. NEP89 quenched the two films, and PET-MAD relaxed them, and then, with every mass set to 25 u, melted the middle of the stack at 5000 K, held it at 3200 K for 4.5 ps, cooled it to 1400 K in 9 ps and then to 100 K, and relaxed it. r²SCAN at 500 eV (PAW, Γ point, dipole correction) then relaxed it for up to 12 steps, towards 0.12 eV/Å. Atoms tagged 0 stayed where the potentials put them, and those tagged 2 moved as one body. The undoped stacks' and crystalline oxides' values were calculated beforehand in the DFT code, with the same PAW files. A threshold shift is the vacuum step of a blank, which is the same stack with a layer of HfO₂, less this stack's.", "check_against_measurements": "This method missed its check: for six elements, differences between mean shifts were 0.32 V off, where 0.25 was allowed and predicting no change gives 0.44. That supports a large change's direction, and not its size. The other quantities are unchecked. No measured shift was compared for V. Measured with Y alone, in other stacks: −0.14 V for 0.1 nm of its oxide, and −0.22 V for 0.7 nm (Zheng et al., IEEE Transactions on Electron Devices, 2022).", "limits": "There is no silicon channel, gate metal or fixed charge, and the layer was put at the interface by hand. The potentials have no explicit long-range electrostatics. PET-MAD's energies favour large dipoles more than r²SCAN's do, so it probably exaggerates differences between layers. The slab's free faces can set its gap. The melt's height is fixed by an assumed volume for each oxide, which the added thickness mostly repeats.", "note": "This is one small glass. Its step scatters from glass to glass by 0.6 to 1.2 V, depending on the layer, so only the mean of many is a prediction. A state's shares are as the DFT code divides it among the atoms, and another division would give other shares.", "zero_of_the_shifts": "The blank only adds HfO₂ to HfO₂, which should shift nothing, yet its vacuum step lies 0.26 ± 0.05 V from that of the stack with no layer, for an unknown cause. So the zero of these shifts is unsure by about that much, and those from the blank were mostly more negative than the measured ones.", "threshold_shift_of_all_cells_V": {"mean": -0.318, "standard_error": 0.074, "cells": 126, "mean_from_the_stack_with_no_layer": -0.05}, "r2SCAN": {"vacuum_step_hafnia_less_silica_eV": -1.041, "slab_gap_eV": 2.0, "highest_filled_state_shares": {"O": 0.93, "Si": 0.0, "Hf": 0.03, "V": 0.02, "Y": 0.01}, "lowest_empty_state_shares": {"O": 0.24, "Si": 0.01, "Hf": 0.01, "V": 0.74, "Y": 0.0}, "threshold_shift_V": -0.865, "largest_force_left_eV_per_angstrom": 0.341, "dopants": {"V": {"effective_coordination_number": 4.0, "oxygen_bond_angstrom": 1.738, "share_of_its_oxygens_on_Si": 0.29, "share_of_its_oxygens_on_Hf": 0.33}, "Y": {"effective_coordination_number": 6.15, "oxygen_bond_angstrom": 2.301, "share_of_its_oxygens_on_Si": 0.15, "share_of_its_oxygens_on_Hf": 0.77}}, "Si_O_Si_bridges": 44, "oxygens_on_one_Si": 8, "O_O_bonds": 0}, "structure_from_the_learned_potentials": {"cell_angstrom": [10.5, 10.5, 30.0], "elements": "O O O O O Si O Si O O O O Si O Si O Si O Si O O O O Si O Si Si Si O Si O O O Si O Si Si O Si Si O O Si O O Si O Si O O O O O O O Si Si O O O O Si O O O O O O Si O O Si O Hf O O O O Hf Hf O O Hf O O Hf O O Hf O Hf O O O O O Hf O Hf O O O O O O O Hf O O O Hf Hf Hf O O Hf O Hf Hf O O O Hf Hf Hf O O O O O O Hf Hf Hf O O Hf O O O O O O Hf O O O V V O O O O O V Y O O Y O O O O O V O V O O V", "tags": "00010111010101100110000000010110111000000010110111001100010111111011110112222121121122112121222212112222122121122112121222111122211211121111121211111111111111111111111111", "positions_angstrom": [[1.98, 3.914, 8.051], [7.871, 2.614, 8.168], [5.545, 5.747, 6.673], [3.344, 7.436, 12.013], [4.013, 0.08, 6.092], [2.424, 2.123, 11.439], [4.22, 5.152, 11.018], [0.547, 5.624, 11.718], [9.98, 6.447, 5.291], [8.884, 7.873, 13.965], [4.756, 4.007, 8.44], [7.268, 1.116, 11.803], [0.583, 4.335, 8.78], [7.115, 9.851, 9.732], [4.105, 8.718, 11.465], [0.914, 9.46, 9.03], [7.845, 2.907, 6.553], [1.46, 3.022, 12.327], [2.109, 10.403, 9.615], [8.814, 4.104, 6.032], [8.344, 1.584, 5.718], [6.611, 7.559, 8.35], [1.002, 4.284, 5.637], [5.262, 9.753, 6.708], [1.362, 9.98, 6.516], [8.335, 0.04, 6.24], [10.143, 5.045, 6.131], [8.986, 7.7, 12.332], [5.351, 8.254, 6.085], [5.217, 5.652, 15.164], [0.894, 2.174, 14.686], [2.798, 0.661, 8.344], [9.911, 4.7, 12.452], [8.045, 10.467, 10.891], [3.571, 1.555, 12.459], [9.176, 7.733, 5.929], [5.084, 4.227, 6.871], [10.095, 8.07, 7.226], [2.203, 3.553, 6.462], [0.196, 9.522, 7.581], [6.27, 3.27, 6.303], [4.989, 9.603, 8.296], [7.095, 2.745, 11.545], [9.394, 0.018, 7.495], [8.29, 3.236, 10.582], [4.495, 3.83, 10.065], [2.123, 1.965, 6.158], [3.573, 5.882, 12.336], [8.634, 9.168, 11.702], [5.71, 3.019, 10.772], [6.756, 10.362, 6.58], [8.835, 9.25, 5.311], [4.592, 9.551, 12.774], [5.355, 8.198, 10.587], [10.26, 2.956, 8.953], [2.582, 0.539, 6.745], [6.294, 7.138, 6.802], [3.152, 9.528, 10.465], [7.734, 7.048, 6.121], [4.516, 5.755, 13.666], [9.115, 0.851, 10.04], [8.371, 5.03, 12.92], [7.159, 7.561, 18.98], [1.974, 5.469, 12.559], [1.563, 0.977, 10.691], [10.331, 5.324, 7.733], [3.178, 2.921, 10.261], [0.776, 5.14, 10.182], [8.884, 2.33, 9.4], [5.689, 4.153, 15.57], [3.7, 4.014, 6.054], [6.024, 8.781, 9.249], [8.706, 2.339, 21.016], [1.711, 7.342, 23.182], [5.208, 0.659, 24.709], [10.46, 0.972, 22.883], [5.208, 3.466, 24.647], [1.66, 7.545, 21.1], [8.712, 2.092, 23.177], [5.197, 1.363, 19.18], [5.222, 2.353, 20.988], [1.708, 0.659, 24.704], [3.507, 3.805, 20.597], [0.062, 0.266, 15.98], [5.212, 8.719, 24.655], [5.212, 7.343, 23.186], [2.137, 2.354, 16.887], [1.516, 10.006, 20.553], [3.462, 10.008, 24.281], [8.796, 10.008, 20.767], [10.462, 10.01, 24.279], [10.256, 4.759, 18.774], [3.46, 0.974, 22.889], [8.711, 5.907, 24.707], [5.206, 5.906, 24.709], [6.965, 8.751, 22.704], [1.843, 1.058, 19.372], [10.46, 6.226, 22.887], [8.583, 0.95, 19.243], [3.846, 10.411, 19.625], [1.709, 5.906, 24.702], [3.46, 6.226, 22.887], [1.707, 3.466, 24.642], [6.96, 6.227, 22.894], [5.25, 4.946, 20.691], [3.454, 3.496, 22.692], [10.458, 4.755, 24.271], [2.047, 10.46, 17.566], [10.46, 8.746, 22.701], [3.608, 4.814, 18.713], [10.415, 3.53, 20.51], [3.457, 4.756, 24.273], [5.209, 2.092, 23.18], [1.613, 5.06, 17.182], [7.094, 4.936, 18.67], [6.962, 10.009, 24.285], [0.434, 4.79, 14.98], [1.709, 2.091, 23.173], [7.097, 8.8, 20.565], [1.714, 8.717, 24.65], [8.709, 3.468, 24.645], [10.456, 3.497, 22.688], [1.684, 6.055, 18.968], [3.672, 3.867, 16.854], [10.414, 8.745, 20.525], [8.72, 7.475, 21.013], [6.959, 3.5, 22.694], [6.961, 0.977, 22.895], [8.712, 8.718, 24.658], [1.702, 4.819, 20.543], [10.491, 1.925, 19.176], [6.959, 4.757, 24.278], [6.98, 3.826, 20.578], [3.288, 8.725, 20.556], [8.724, 4.872, 20.768], [8.715, 0.66, 24.706], [8.717, 6.175, 19.204], [1.686, 2.336, 21.079], [5.197, 7.901, 20.913], [6.612, 10.42, 19.511], [9.516, 3.409, 16.662], [3.469, 8.75, 22.699], [0.019, 7.26, 19.12], [8.712, 7.345, 23.187], [9.084, 6.112, 16.823], [8.135, 1.055, 17.331], [9.916, 9.777, 18.586], [8.164, 7.033, 15.373], [1.746, 0.859, 16.182], [3.343, 2.375, 19.207], [7.987, 6.408, 12.067], [7.044, 2.44, 19.121], [10.461, 7.166, 11.833], [8.364, 5.41, 14.492], [4.171, 0.501, 13.712], [5.239, 6.362, 18.894], [0.466, 8.264, 16.625], [8.364, 8.489, 16.345], [7.206, 2.967, 16.919], [2.922, 3.756, 14.829], [7.338, 3.767, 12.794], [5.06, 2.419, 17.401], [4.259, 5.916, 16.454], [5.467, 1.106, 14.383], [10.355, 4.808, 16.644], [2.919, 0.297, 14.968], [9.887, 9.394, 16.863], [6.429, 6.831, 15.302], [3.222, 7.442, 19.008], [1.425, 3.571, 14.074]]}, "structure_after_r2SCAN": {"cell_angstrom": [10.5, 10.5, 30.0], "elements": "O O O O O Si O Si O O O O Si O Si O Si O Si O O O O Si O Si Si Si O Si O O O Si O Si Si O Si Si O O Si O O Si O Si O O O O O O O Si Si O O O O Si O O O O O O Si O O Si O Hf O O O O Hf Hf O O Hf O O Hf O O Hf O Hf O O O O O Hf O Hf O O O O O O O Hf O O O Hf Hf Hf O O Hf O Hf Hf O O O Hf Hf Hf O O O O O O Hf Hf Hf O O Hf O O O O O O Hf O O O V V O O O O O V Y O O Y O O O O O V O V O O V", "tags": "00010111010101100110000000010110111000000010110111001100010111111011110112222121121122112121222212112222122121122112121222111122211211121111121211111111111111111111111111", "positions_angstrom": [[1.98, 3.914, 8.051], [7.871, 2.614, 8.168], [5.545, 5.747, 6.673], [3.498, 7.363, 12.096], [4.013, 0.08, 6.092], [2.38, 2.103, 11.39], [4.013, 5.084, 10.915], [0.389, 5.686, 11.661], [9.98, 6.447, 5.291], [8.342, 7.894, 13.881], [4.756, 4.007, 8.44], [7.188, 1.094, 11.722], [0.583, 4.335, 8.78], [7.161, 9.89, 9.602], [4.117, 8.661, 11.438], [0.914, 9.46, 9.03], [7.845, 2.907, 6.553], [1.352, 3.111, 12.071], [2.142, 10.343, 9.605], [8.814, 4.104, 6.032], [8.344, 1.584, 5.718], [6.611, 7.559, 8.35], [1.002, 4.284, 5.637], [5.262, 9.753, 6.708], [1.362, 9.98, 6.516], [8.335, 0.04, 6.24], [10.143, 5.045, 6.131], [8.737, 7.694, 12.31], [5.351, 8.254, 6.085], [4.958, 5.096, 15.028], [0.496, 1.712, 14.065], [2.798, 0.661, 8.344], [9.772, 4.684, 12.324], [8.019, 10.474, 10.832], [3.489, 1.666, 12.523], [9.176, 7.733, 5.929], [5.084, 4.227, 6.871], [10.095, 8.07, 7.226], [2.203, 3.553, 6.462], [0.196, 9.522, 7.581], [6.27, 3.27, 6.303], [4.989, 9.603, 8.296], [7.02, 2.711, 11.458], [9.394, 0.018, 7.495], [8.236, 3.224, 10.538], [4.412, 3.776, 10.016], [2.123, 1.965, 6.158], [3.398, 5.766, 12.275], [8.522, 9.169, 11.65], [5.637, 2.996, 10.715], [6.756, 10.362, 6.58], [8.835, 9.25, 5.311], [4.493, 9.63, 12.687], [5.439, 8.254, 10.612], [10.26, 2.956, 8.953], [2.582, 0.539, 6.745], [6.294, 7.138, 6.802], [3.143, 9.351, 10.37], [7.734, 7.048, 6.121], [4.204, 5.319, 13.596], [9.139, 0.862, 10.052], [8.216, 5.019, 12.738], [6.382, 7.186, 18.619], [1.784, 5.58, 12.485], [1.608, 0.844, 10.75], [10.331, 5.324, 7.733], [3.159, 2.78, 10.164], [0.7, 5.213, 10.136], [8.886, 2.324, 9.39], [5.845, 3.805, 15.089], [3.7, 4.014, 6.054], [6.05, 8.802, 9.231], [7.871, 1.878, 20.645], [0.913, 6.865, 22.805], [4.41, 0.182, 24.333], [9.662, 0.495, 22.506], [4.409, 2.989, 24.271], [0.899, 7.071, 20.693], [7.913, 1.615, 22.8], [4.388, 0.943, 18.758], [4.405, 1.875, 20.552], [0.91, 0.182, 24.328], [2.689, 3.34, 20.261], [-0.554, 0.004, 15.537], [4.414, 8.242, 24.279], [4.413, 6.866, 22.809], [1.105, 2.013, 16.537], [0.775, 9.578, 20.28], [2.663, 9.531, 23.904], [8.001, 9.564, 20.351], [9.664, 9.533, 23.902], [9.488, 4.372, 18.452], [2.662, 0.496, 22.513], [7.913, 5.43, 24.33], [4.408, 5.428, 24.332], [6.166, 8.274, 22.328], [0.982, 0.578, 18.994], [9.662, 5.748, 22.511], [7.834, 0.527, 18.918], [3.03, 10.048, 19.28], [0.911, 5.429, 24.326], [2.662, 5.749, 22.51], [0.909, 2.989, 24.265], [6.162, 5.75, 22.517], [4.463, 4.437, 20.385], [2.656, 3.019, 22.315], [9.66, 4.278, 23.895], [1.475, 10.11, 17.127], [9.662, 8.269, 22.324], [2.745, 4.519, 18.552], [9.628, 3.136, 20.175], [2.658, 4.279, 23.897], [4.411, 1.615, 22.804], [0.858, 4.688, 16.958], [6.31, 4.584, 18.497], [6.164, 9.532, 23.909], [-0.196, 4.209, 14.821], [0.911, 1.614, 22.797], [6.282, 8.384, 20.188], [0.915, 8.24, 24.274], [7.911, 2.991, 24.269], [9.657, 3.02, 22.312], [0.902, 5.714, 18.764], [2.682, 3.41, 16.828], [9.653, 8.339, 20.179], [7.926, 7.054, 20.657], [6.16, 3.023, 22.318], [6.162, 0.5, 22.519], [7.914, 8.241, 24.282], [0.865, 4.368, 20.281], [9.693, 1.591, 18.844], [6.16, 4.28, 23.902], [6.217, 3.35, 20.16], [2.522, 8.324, 20.178], [7.964, 4.414, 20.454], [7.917, 0.183, 24.33], [7.92, 5.782, 18.893], [0.955, 1.847, 20.692], [4.407, 7.463, 20.543], [5.796, 10.017, 19.14], [8.609, 3.048, 16.406], [2.671, 8.273, 22.323], [-0.778, 6.913, 18.764], [7.913, 6.868, 22.81], [8.408, 5.809, 16.647], [7.647, 0.32, 16.948], [9.504, 9.577, 18.345], [7.628, 6.857, 15.242], [1.099, 0.513, 15.763], [2.467, 2.034, 18.686], [7.823, 6.372, 11.873], [6.305, 1.975, 18.594], [10.249, 7.189, 11.871], [8.156, 5.435, 14.285], [3.956, 0.465, 13.695], [4.492, 5.905, 18.591], [-0.309, 8.074, 16.281], [7.685, 8.247, 16.298], [6.436, 2.128, 16.242], [2.365, 3.414, 14.732], [7.234, 3.731, 12.687], [4.25, 2.038, 16.979], [3.947, 5.092, 16.319], [5.215, 0.966, 14.578], [9.549, 4.381, 16.428], [2.562, 0.14, 14.674], [9.178, 9.259, 16.612], [5.933, 6.488, 15.21], [2.439, 7.099, 18.611], [0.941, 3.246, 13.839]]}, "run_times": ["melt and quench of 2 cells with the learned potential PET-MAD, 64 runs (170 atoms): 2,615 to 6,395 s each on 4 vCPUs (AMD EPYC, Intel Xeon).", "r²SCAN relaxation, 128 runs (170 atoms): 99 to 728 s each on 16 vCPUs (AMD EPYC, Intel Xeon).", "HSE06 single point, 4 runs (170 atoms): 606 to 1,028 s each on 16 vCPUs (AMD EPYC, Intel Xeon)."]}